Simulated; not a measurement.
{"formula": "Mn2Pd8Pt", "space_group": "C2/m", "property": "electric field gradients and quadrupole couplings", "method": {"name": "r²SCAN", "program": "our DFT code", "known_error": "These runs use our DFT code's usual PAW data, as the ground state did."}, "notes": ["The gradients are for atoms at rest. Vzz is the tensor's principal value of largest size. A coupling is the size of eQVzz/h, for the isotope's tabulated quadrupole moment Q (Stone, IAEA, INDC(NDS)-0833, 2021). A site's number counts its element's sites in the structure's order.", "Spin–orbit coupling is left out, which can move the gradients at and beside Pt. In our tests it moved some heavy elements' by next to nothing, and Bi's in Bi₂Se₃ by over half.", "We haven't compared a gradient at Pt with measurement, so the known error doesn't cover it.", "The gradients are those of the magnetic state, whose order, uneven filling of the orbitals or slight distortion can give a site a gradient or an asymmetry that the structure's symmetry forbids. Where it makes a site's atoms differ, the largest is given. An NQR line leaves out the hyperfine field of that order, which would split it.", "The remaining notes are on the crystal's structure and ground state.", "r²SCAN can give a metal moments that are too large, or that the real one lacks, and can choose the wrong order."], "caution": "Some of these results are doubtful; see the notes after them.", "structure": {"cell": {"a": 14.02, "b": 3.931, "c": 6.163, "beta": 105.38}, "sites": [["Mn", "4i", 0.275, 0, 0.3552], ["Pd", "4i", 0.0959, 0, 0.4583], ["Pd", "4i", 0.1812, 0, 0.9125], ["Pd", "4i", 0.3584, 0, 0.8053], ["Pd", "4i", 0.4546, 0, 0.2707], ["Pt", "2a", 0, 0, 0]], "relaxed_in": "r²SCAN", "starting_structure": "a calculated one from the Alexandria database"}, "values": {"sites": {"Mn": {"Vzz_1e21_V_per_m2": -1.01, "asymmetry": 0.47, "isotope": "55Mn", "quadrupole_coupling_size_MHz": 8.06, "highest_NQR_line_MHz": 2.32}, "Pd1": {"Vzz_1e21_V_per_m2": 1.24, "asymmetry": 0.36, "isotope": "105Pd", "quadrupole_coupling_size_MHz": 19.8, "highest_NQR_line_MHz": 5.79}, "Pd2": {"Vzz_1e21_V_per_m2": 0.96, "asymmetry": 0.35, "isotope": "105Pd", "quadrupole_coupling_size_MHz": 15.3, "highest_NQR_line_MHz": 4.47}, "Pd3": {"Vzz_1e21_V_per_m2": 2.15, "asymmetry": 0.48, "isotope": "105Pd", "quadrupole_coupling_size_MHz": 34.3, "highest_NQR_line_MHz": 9.87}, "Pd4": {"Vzz_1e21_V_per_m2": -2.04, "asymmetry": 0.89, "isotope": "105Pd", "quadrupole_coupling_size_MHz": 32.6, "highest_NQR_line_MHz": 8.78}, "Pt": {"Vzz_1e21_V_per_m2": -5.07, "asymmetry": 0.28, "Vzz_axis": "at 52° to its shortest bond (to Pd)"}}}, "ground_state": {"method": "r²SCAN", "program": "our DFT code", "energy_above_hull_meV_per_atom": 35, "magnetic_order": "antiferromagnetic"}, "notes_on_the_results": {"notes": ["By Löwdin's projections in our DFT code, Pt's d orbitals hold 9.04 electrons, and dxy + dx²−y² − (dxz + dyz)/2 − dz² is −0.06, with z along the axis of Vzz. These counts move charge from anions to cations, so they compare only between sites with like neighbours, and to about 0.03 electron. A positive imbalance makes Vzz more positive, but uneven p orbitals, which aren't counted, often outweigh it.", "The gradient at Pd1, Pd2, Pd3, Pd4 and Pt is what is left of large parts that cancel. In our repeats of gradients over 0.3 × 10²¹ V/m² that passed our other checks, our DFT code's and VASP's sizes differed by over a quarter at 3 of 36 sites of Pd.", "At Mn, Pd1, Pd2, Pd3 and Pd4, a coarser mesh of k-points may change the gradient by up to a quarter, or by 0.04 × 10²¹ V/m² where it is small.", "Where the asymmetry is near 1, Vzz's sign and axis say little."]}, "run_times": {"this_property": ["Our DFT code, r²SCAN single point with electric field gradients (11 atoms, 1,280 k-points, spin-polarised): 3.8 min on 16 vCPUs (Intel Xeon).", "Our DFT code, r²SCAN single point with electric field gradients on a coarser k-mesh as a check (11 atoms, 600 k-points, spin-polarised): 2.0 min on 16 vCPUs (Intel Xeon).", "Our DFT code, r²SCAN single point (11 atoms, 600 k-points, spin-polarised): 4.3 min on 16 vCPUs (Intel Xeon).", "Together these used 2.7 vCPU-hours."]}}